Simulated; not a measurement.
{"formula": "Co3B", "space_group": "I-4", "property": "Bader charges", "method": {"name": "r²SCAN, with Bader's analysis of the density", "program": "our DFT code", "known_error": "In our tests on over 100 crystals, our DFT code's and VASP's mean charges of an element differed by 0.01 e in the median, and by about 0.3 e at most, in perchlorates, where our DFT code's match a calculation with all the electrons."}, "notes": ["Sites are numbered by element in the order of the structure's list, and are given only where an element's atoms differ by 0.05 e or more.", "A Bader charge is not an oxidation state: in a salt it's usually smaller, and in an alloy it also counts how the atoms share the space.", "Our own script averages the atoms' charges, and gives any maximum of the density on a bond between two like atoms of a non-metal or metalloid to those atoms.", "Electrons between the atoms, as in an electride, count as an atom's unless the density has a maximum there.", "The remaining notes are on the crystal's structure and ground state.", "r²SCAN puts the magnetic metals Cr, Fe and Co too low in energy beside many of their compounds, so one that has been made can seem unstable, most of all where that element is among its competing phases.", "r²SCAN can give a metal moments that are too large, or that the real one lacks, and can choose the wrong order."], "values": {"mean_charges_e": {"Co": 0.17, "B": -0.5}, "charges_of_unlike_sites_e": {"Co1": 0.2, "Co2": 0.16, "Co3": 0.13}, "mean_basin_volumes_Å3": {"Co": 9.7, "B": 7.7}}, "structure": {"cell": {"a": 8.423, "c": 4.139}, "sites": [["Co", "8g", 0.0275, 0.1401, 0.2343], ["Co", "8g", 0.0835, 0.6088, 0.006], ["Co", "8g", 0.1743, 0.7183, 0.5054], ["B", "8g", 0.0405, 0.2059, 0.7374]], "relaxed_in": "r²SCAN", "starting_structure": "a guess, made by putting other elements into another crystal's structure, and relaxing or resizing it with learned potentials"}, "ground_state": {"method": "r²SCAN", "program": "our DFT code", "energy_above_hull_meV_per_atom": 38, "magnetic_order": "ferromagnetic"}, "run_times": {"this_property": ["Our DFT code, r²SCAN single point with Bader charges (16 atoms, 648 k-points, spin-polarised): 2.3 min on 16 vCPUs (AMD EPYC)."]}}